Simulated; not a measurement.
{"series": "Pt on Zn's site in different crystals", "what_changes": "the host, in order of its band gap", "about": "These values are gathered from the members' own records, and the series may have further members that aren't given here. A pair of members is compared in the methods that have both. The methods disagree on it if two put it in opposite orders, each by more than any stated margin, and it's otherwise too close to tell if one is within that margin. Signs are counted likewise. A percentage is null where the mean size is within the margin. Agreement between methods doesn't show that they're right.", "quantities": [{"quantity": "the donor level, at which it stops being positive, in eV below the conduction-band bottom", "methods_and_checks": ["Each member is one guest atom in a supercell at one k-point, corrected for the cell's size, and usually by a larger cell in r²SCAN, which in narrow gaps has four. With VASP its structures were searched for in PBEsol and relaxed in r²SCAN, with rVV10 where that is named. The hybrids HSE06 and DD-RSH-CAM, in our DFT code, start mainly from those and from each other's, and r²SCAN's levels are set against HSE06's band edges, so the three aren't independent. Spin–orbit coupling is left out. Where an element has several sites, members may be on different ones. A value that isn't settled is left out, and the members' own records have further doubts. On 104 measured levels r²SCAN was 14% of the gap off on average, which passed our mark. It missed on 3d metals on a site and in Ge. On 105 measured levels HSE06 was 13% of the gap off on average, which passed our mark. It missed on 3d metals on a site, on interstitials and in Ge. On 98 measured levels DD-RSH-CAM was 16% of the gap off on average, which passed our mark. It missed on 3d metals on a site, on interstitials, in Ge, on single acceptors, on interstitial hydrogen and on 3d metals. The tests of the method as it's run here weren't blind: the calculation, and our rules for which values count, were refined after results on those cases had been seen, though nothing was fitted to them. In earlier blind tests against measurement, all three passed our mark on hydrogen and missed it on single donors, and r²SCAN passed it on 3d metals and missed it on single acceptors. A level in the gap is never negative, so the tally of signs says nothing here."], "members": [{"member": "ZnO (P6_3mc)", "r²SCAN": 0.78, "HSE06": 0.61, "DD-RSH-CAM": 1.14}, {"member": "ZnInGaO4 (R3m)", "r²SCAN": 0.78, "HSE06": 0.91, "DD-RSH-CAM": 1.33}, {"member": "ZnTe (F-43m)", "note": "None is counted, though there may be one, in r²SCAN+rVV10.", "HSE06": 2.15, "DD-RSH-CAM": 2.55}, {"member": "ZnSe (F-43m)", "r²SCAN": 1.76, "HSE06": 1.89, "DD-RSH-CAM": 2.33}, {"member": "MgZn7Se8 (F-43m)", "r²SCAN": 1.7, "HSE06": 1.84, "DD-RSH-CAM": 2.31}, {"member": "MgZn3Se4 (P-43m)", "r²SCAN": 1.82, "HSE06": 1.95, "DD-RSH-CAM": 2.42}, {"member": "Zn4SeS3 (P-43m)", "r²SCAN": 2.21, "HSE06": 2.35, "DD-RSH-CAM": 2.73}, {"member": "MgZnSe2 (P-4m2)", "r²SCAN+rVV10": 2.14, "HSE06": 2.26, "DD-RSH-CAM": 2.77}, {"member": "MgZnO2 (Pmc2_1)", "r²SCAN": 1.5, "HSE06": 1.41, "DD-RSH-CAM": 2.21}, {"member": "ZnS (F-43m)", "r²SCAN": 2.46, "HSE06": 2.6, "DD-RSH-CAM": 2.98}], "agreement": {"margin": 0.05, "all methods": {"on_each_member's_sign": {"agree": 10, "disagree": 0}, "on_each_pair's_order": {"agree": 42, "disagree": 0, "too_close_to_tell": 3}}, "DD-RSH-CAM against HSE06": {"on_each_member's_sign": {"agree": 10, "disagree": 0}, "on_each_pair's_order": {"agree": 43, "disagree": 0, "too_close_to_tell": 2}, "mean_difference": 0.48, "mean_absolute_difference_as_percent_of_the_mean_size": 26.7, "mean_absolute_difference_in_changes_between_members_as_percent_of_their_mean_size": 16.7}, "r²SCAN against HSE06": {"on_each_member's_sign": {"agree": 8, "disagree": 0}, "on_each_pair's_order": {"agree": 26, "disagree": 0, "too_close_to_tell": 2}, "mean_difference": -0.0688, "mean_absolute_difference_as_percent_of_the_mean_size": 7.9, "mean_absolute_difference_in_changes_between_members_as_percent_of_their_mean_size": 14.7}}}, {"quantity": "the acceptor level, at which it turns negative, in eV above the valence-band top", "methods_and_checks": ["Each member is one guest atom in a supercell at one k-point, corrected for the cell's size, and usually by a larger cell in r²SCAN, which in narrow gaps has four. With VASP its structures were searched for in PBEsol and relaxed in r²SCAN, with rVV10 where that is named. The hybrids HSE06 and DD-RSH-CAM, in our DFT code, start mainly from those and from each other's, and r²SCAN's levels are set against HSE06's band edges, so the three aren't independent. Spin–orbit coupling is left out. Where an element has several sites, members may be on different ones. A value that isn't settled is left out, and the members' own records have further doubts. On 104 measured levels r²SCAN was 14% of the gap off on average, which passed our mark. It missed on 3d metals on a site and in Ge. On 105 measured levels HSE06 was 13% of the gap off on average, which passed our mark. It missed on 3d metals on a site, on interstitials and in Ge. On 98 measured levels DD-RSH-CAM was 16% of the gap off on average, which passed our mark. It missed on 3d metals on a site, on interstitials, in Ge, on single acceptors, on interstitial hydrogen and on 3d metals. The tests of the method as it's run here weren't blind: the calculation, and our rules for which values count, were refined after results on those cases had been seen, though nothing was fitted to them. In earlier blind tests against measurement, all three passed our mark on hydrogen and missed it on single donors, and r²SCAN passed it on 3d metals and missed it on single acceptors. A level in the gap is never negative, so the tally of signs says nothing here."], "members": [{"member": "ZnO (P6_3mc)", "r²SCAN": 2.37, "HSE06": 2.38, "DD-RSH-CAM": 3.51}, {"member": "ZnInGaO4 (R3m)", "note": "None is counted, though there may be one, in each method."}, {"member": "ZnTe (F-43m)", "r²SCAN+rVV10": 1.06, "HSE06": 0.97, "DD-RSH-CAM": 1.16}, {"member": "ZnSe (F-43m)", "r²SCAN": 1.7, "HSE06": 1.63, "DD-RSH-CAM": 1.95}, {"member": "MgZn7Se8 (F-43m)", "r²SCAN": 1.72, "HSE06": 1.63, "DD-RSH-CAM": 1.97}, {"member": "MgZn3Se4 (P-43m)", "r²SCAN": 1.65, "HSE06": 1.62, "DD-RSH-CAM": 2.01}, {"member": "Zn4SeS3 (P-43m)", "r²SCAN": 1.78, "HSE06": 1.75, "DD-RSH-CAM": 2.16}, {"member": "MgZnSe2 (P-4m2)", "r²SCAN+rVV10": 1.79, "HSE06": 1.79, "DD-RSH-CAM": 2.25}, {"member": "MgZnO2 (Pmc2_1)", "r²SCAN": 3.01, "HSE06": 3.01, "DD-RSH-CAM": 4.44}, {"member": "ZnS (F-43m)", "r²SCAN": 2.0, "HSE06": 1.95, "DD-RSH-CAM": 2.4}], "agreement": {"margin": 0.05, "all methods": {"on_each_member's_sign": {"agree": 9, "disagree": 0}, "on_each_pair's_order": {"agree": 32, "disagree": 0, "too_close_to_tell": 4}}, "DD-RSH-CAM against HSE06": {"on_each_member's_sign": {"agree": 9, "disagree": 0}, "on_each_pair's_order": {"agree": 32, "disagree": 0, "too_close_to_tell": 4}, "mean_difference": 0.569, "mean_absolute_difference_as_percent_of_the_mean_size": 30.6, "mean_absolute_difference_in_changes_between_members_as_percent_of_their_mean_size": 68.4}, "r²SCAN against HSE06": {"on_each_member's_sign": {"agree": 7, "disagree": 0}, "on_each_pair's_order": {"agree": 18, "disagree": 0, "too_close_to_tell": 3}, "mean_difference": 0.0371, "mean_absolute_difference_as_percent_of_the_mean_size": 2.0, "mean_absolute_difference_in_changes_between_members_as_percent_of_their_mean_size": 7.7}, "r²SCAN+rVV10 against HSE06": {"on_each_member's_sign": {"agree": 2, "disagree": 0}, "on_each_pair's_order": {"agree": 1, "disagree": 0}, "mean_difference": 0.045, "mean_absolute_difference_as_percent_of_the_mean_size": 3.3, "mean_absolute_difference_in_changes_between_members_as_percent_of_their_mean_size": 11.0}}}, {"quantity": "formation energy from the elements at 0 K, with the Fermi level in mid-gap, in eV", "methods_and_checks": ["The guest comes from its element at 0 K, and any atom that it replaces returns to its own, so no compound limits their chemical potentials. The Fermi level is in the middle of HSE06's gap, and each method has its own lowest charge there. The elements have r²SCAN's structures and magnetic orders in each method, but for weak moments and moves worth under 0.05 eV, and any change that r²SCAN found in a larger supercell is added in each. Unless it's noted otherwise, the r²SCAN and rev-vdW-DF2 values are VASP's, shifted by our DFT code's difference from it on single points in r²SCAN. The HSE06 value comes from the same code and supercells as its levels, with no dispersion forces. The rev-vdW-DF2 value comes from single points in VASP on r²SCAN's structures and spins, at each charge within 0.5 eV of the lowest in r²SCAN. HSE06's and rev-vdW-DF2's formation energies haven't been checked against measurements."], "members": [{"member": "ZnO (P6_3mc)", "note": "HSE06's value rests on elemental Pt, and a hybrid is poorly suited to a metal with partly filled d bands.", "r²SCAN": 4.75, "HSE06": 4.74, "rev-vdW-DF2": 4.69}, {"member": "ZnInGaO4 (R3m)", "note": "HSE06's value rests on elemental Pt, and a hybrid is poorly suited to a metal with partly filled d bands.", "r²SCAN": 3.87, "HSE06": 3.83, "rev-vdW-DF2": 3.79}, {"member": "ZnTe (F-43m)", "note": "HSE06's value rests on elemental Pt, and a hybrid is poorly suited to a metal with partly filled d bands.", "r²SCAN+rVV10": 1.98, "HSE06": 1.74, "rev-vdW-DF2": 1.88}, {"member": "ZnSe (F-43m)", "note": "HSE06's value rests on elemental Pt, and a hybrid is poorly suited to a metal with partly filled d bands.", "r²SCAN": 2.9, "HSE06": 2.77, "rev-vdW-DF2": 2.87}, {"member": "MgZn7Se8 (F-43m)", "note": "HSE06's value rests on elemental Pt, and a hybrid is poorly suited to a metal with partly filled d bands.", "r²SCAN": 2.96, "HSE06": 2.83, "rev-vdW-DF2": 2.96}, {"member": "MgZn3Se4 (P-43m)", "note": "HSE06's value rests on elemental Pt, and a hybrid is poorly suited to a metal with partly filled d bands.", "r²SCAN": 3.01, "HSE06": 2.84, "rev-vdW-DF2": 3.0}, {"member": "Zn4SeS3 (P-43m)", "note": "HSE06's value rests on elemental Pt, and a hybrid is poorly suited to a metal with partly filled d bands.", "r²SCAN": 3.09, "HSE06": 2.96, "rev-vdW-DF2": 3.1}, {"member": "MgZnSe2 (P-4m2)", "note": "HSE06's value rests on elemental Pt, and a hybrid is poorly suited to a metal with partly filled d bands.", "r²SCAN+rVV10": 3.06, "HSE06": 2.8, "rev-vdW-DF2": 3.02}, {"member": "MgZnO2 (Pmc2_1)", "note": "HSE06's value rests on elemental Pt, and a hybrid is poorly suited to a metal with partly filled d bands.", "r²SCAN": 4.81, "HSE06": 4.73, "rev-vdW-DF2": 4.75}, {"member": "ZnS (F-43m)", "note": "HSE06's value rests on elemental Pt, and a hybrid is poorly suited to a metal with partly filled d bands.", "r²SCAN": 3.19, "HSE06": 3.07, "rev-vdW-DF2": 3.19}], "agreement": {"margin": 0.1, "all methods": {"on_each_member's_sign": {"agree": 10, "disagree": 0}, "on_each_pair's_order": {"agree": 35, "disagree": 0, "too_close_to_tell": 10}}, "rev-vdW-DF2 against HSE06": {"on_each_member's_sign": {"agree": 10, "disagree": 0}, "on_each_pair's_order": {"agree": 35, "disagree": 0, "too_close_to_tell": 10}, "mean_difference": 0.094, "mean_absolute_difference_as_percent_of_the_mean_size": 3.5, "mean_absolute_difference_in_changes_between_members_as_percent_of_their_mean_size": 9.8}, "r²SCAN against HSE06": {"on_each_member's_sign": {"agree": 8, "disagree": 0}, "on_each_pair's_order": {"agree": 22, "disagree": 0, "too_close_to_tell": 6}, "mean_difference": 0.101, "mean_absolute_difference_as_percent_of_the_mean_size": 2.9, "mean_absolute_difference_in_changes_between_members_as_percent_of_their_mean_size": 6.6}, "r²SCAN+rVV10 against HSE06": {"on_each_member's_sign": {"agree": 2, "disagree": 0}, "on_each_pair's_order": {"agree": 1, "disagree": 0}, "mean_difference": 0.25, "mean_absolute_difference_as_percent_of_the_mean_size": 11.0, "mean_absolute_difference_in_changes_between_members_as_percent_of_their_mean_size": 1.9}}}]}